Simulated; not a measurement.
{"material": "amorphous SiO₂/largely crystalline HfO₂ with an oxide layer of Pm, at 10.9×10¹⁴ cations/cm²", "family": "thinner and thicker dipole layers between amorphous silica and largely crystalline hafnia", "design": {"dopant": "Pm", "codopant": null, "share": 50, "cations": 12}, "added_cations_1e14_per_cm2": {"Pm": 10.88}, "method": "Learned potentials made this structure. NEP89 quenched the two films, and PET-MAD relaxed them, and then, with every mass set to 25 u, melted the middle of the stack at 5000 K, held it at 3200 K for 4.5 ps, cooled it to 1400 K in 9 ps and then to 100 K, and relaxed it. r²SCAN in our DFT code at 500 eV (PAW, Γ point, dipole correction) then relaxed it for up to 12 steps, towards 0.12 eV/Å. Atoms tagged 0 stayed where the potentials put them, and those tagged 2 moved as one body. The undoped stacks' and crystalline oxides' values were calculated beforehand in our DFT code, with the same PAW files. A threshold shift is the vacuum step of a blank, which is the same stack with a layer of HfO₂, less this stack's. The learned potential is poor for open 4f shells, so it melted La in place of Pm, and only the DFT relaxation tells the two apart. There Pm is trivalent, with its 4f electrons held in the core, so their levels are left out of the gap. The blank's layer has as many cations as this one. What HSE06 adds to the blank is taken from a blank with eight. No cell was tested for whether bonds still join the silica to the hafnia.", "check_against_measurements": "At this dose the method failed its check. With La, Al and Y, mean shifts from the blank were 0.37 V off, where predicting no shift gives 0.29, though the three came out in the measured order. From the stack with no layer, which wasn't the check's zero, they were 0.20 V off. The measured values were interpolated or scaled from other doses, and the other elements and quantities are unchecked at this one. No measured shift was compared for Pm.", "limits": "There is no silicon channel, gate metal or fixed charge, and the layer was put at the interface by hand. The potentials have no explicit long-range electrostatics. PET-MAD's energies favour large dipoles more than r²SCAN's do, so it probably exaggerates differences between layers. The slab's free faces can set its gap. The melt's height is fixed by an assumed volume for each oxide, which the added thickness mostly repeats.", "note": "This is one small glass. Its step scatters from glass to glass by 0.6 to 1.2 V, depending on the layer, so only the mean of many is a prediction. A state's shares are as our DFT code divides it among the atoms, and another division would give other shares.", "caution": "Some of these results are doubtful; see the notes after them.", "zero_of_the_shifts": "The blank only adds HfO₂ to HfO₂, which should shift nothing, yet its vacuum step lies 0.41 ± 0.05 V from that of the stack with no layer, for an unknown cause. So the zero of these shifts is unsure by about that much, and those from the blank were mostly more negative than the measured ones.", "threshold_shift_of_all_cells_V": {"mean": -0.833, "standard_error": 0.078, "cells": 128, "mean_from_the_stack_with_no_layer": -0.423}, "r2SCAN": {"vacuum_step_hafnia_less_silica_eV": -1.365, "slab_gap_eV": 3.809, "highest_filled_state_shares": {"O": 0.95, "Si": 0.0, "Hf": 0.0, "Pm": 0.05}, "lowest_empty_state_shares": {"O": 0.4, "Si": 0.0, "Hf": 0.6, "Pm": 0.01}, "threshold_shift_V": -0.551, "largest_force_left_eV_per_angstrom": 0.119, "dopants": {"Pm": {"effective_coordination_number": 5.6, "oxygen_bond_angstrom": 2.377, "share_of_its_oxygens_on_Si": 0.41, "share_of_its_oxygens_on_Hf": 0.54}}, "Si_O_Si_bridges": 40, "oxygens_on_one_Si": 16, "O_O_bonds": 0}, "structure_from_the_learned_potentials": {"cell_angstrom": [10.5, 10.5, 31.0], "elements": "O Si Si Si O O O Si O O O Si Si O Si O Si Si Si O Si O O Si O O O Si Si O O O O O Si O O Si O O Si O O O O Si O O Si O O O O Si O Si O O O Si Si O O Si O O O O O O O O O O O O O O O Hf O O O Hf O O O Hf O O Hf O Hf O O O O Hf O O O Hf O O Hf O O Hf Hf Hf O O O Hf O Hf O O O O O Hf Hf Hf Hf O O O Hf Hf O O Hf O O O Hf Hf Hf O Hf O O O O O O O O O Pm O Pm O O Pm Pm O O O Pm Pm O O O Pm Pm Pm Pm O O O Pm Pm", "tags": "001111000001101110010001101001100011101001111100110101001111100011011110122121111112121212212111211222211221211221212212121221111222122211212221111111111111111111111111111111", "positions_angstrom": [[3.377, 3.662, 5.995], [4.443, 4.417, 6.979], [7.269, 6.685, 9.094], [6.163, 2.718, 11.999], [6.931, 5.937, 10.496], [3.527, 8.499, 10.76], [4.053, 10.207, 8.444], [3.452, 9.07, 7.441], [10.32, 10.194, 5.809], [0.429, 7.787, 7.092], [9.6, 4.135, 7.307], [8.104, 5.839, 16.53], [3.802, 9.965, 10.077], [0.727, 4.237, 5.352], [1.83, 4.887, 16.503], [2.388, 0.11, 10.404], [2.03, 8.037, 11.316], [1.226, 7.245, 8.441], [0.24, 4.218, 8.425], [5.278, 2.439, 13.31], [5.361, 7.169, 6.924], [0.87, 9.965, 8.264], [9.397, 2.346, 5.318], [8.529, 9.037, 10.354], [0.42, 1.452, 10.197], [4.699, 8.564, 6.537], [9.604, 2.942, 12.303], [9.644, 3.925, 5.72], [10.428, 0.563, 8.939], [2.394, 6.75, 12.31], [9.137, 10.291, 9.527], [4.219, 6.012, 6.856], [7.773, 5.666, 7.951], [6.551, 6.678, 5.932], [1.899, 1.536, 10.932], [5.418, 3.04, 10.603], [10.061, 3.913, 9.838], [0.819, 9.331, 6.764], [6.953, 4.106, 12.399], [2.749, 7.837, 8.279], [1.814, 3.294, 6.198], [8.473, 7.731, 9.388], [1.337, 8.925, 12.492], [7.088, 1.349, 11.832], [1.472, 5.42, 18.076], [2.598, 5.132, 12.188], [6.019, 4.172, 6.587], [0.948, 5.666, 8.537], [6.268, 10.39, 11.672], [4.897, 0.281, 10.912], [9.992, 1.498, 7.686], [6.089, 9.774, 13.124], [1.41, 1.772, 5.788], [4.032, 3.676, 10.066], [2.364, 9.515, 6.313], [7.235, 5.285, 6.442], [8.433, 5.908, 18.138], [1.695, 1.61, 12.495], [1.026, 7.702, 10.048], [10.135, 4.151, 11.45], [7.572, 5.547, 11.936], [4.112, 3.984, 8.504], [5.928, 7.349, 8.451], [10.37, 1.303, 6.104], [9.241, 8.892, 11.774], [9.209, 5.488, 11.805], [1.483, 3.366, 7.796], [6.975, 9.411, 10.615], [8.934, 4.803, 15.615], [8.445, 3.092, 17.682], [2.818, 2.65, 10.265], [8.346, 4.826, 5.325], [4.816, 3.546, 20.994], [3.347, 5.354, 23.864], [10.346, 0.103, 23.861], [8.605, 1.787, 21.987], [6.845, 7.881, 23.674], [5.132, 4.965, 18.567], [1.998, 9.129, 20.703], [3.37, 7.958, 21.485], [10.424, 6.902, 19.698], [1.53, 1.338, 22.056], [8.666, 9.499, 14.42], [10.346, 3.88, 25.25], [10.244, 1.35, 19.88], [8.595, 2.586, 25.621], [8.559, 6.796, 21.932], [1.596, 1.217, 24.144], [5.877, 8.469, 17.038], [5.095, 7.839, 25.63], [3.347, 3.879, 25.247], [10.302, 1.326, 17.222], [5.098, 1.216, 24.144], [6.753, 6.902, 19.972], [10.108, 9.164, 17.862], [4.362, 7.09, 14.989], [3.345, 2.628, 23.661], [9.606, 2.956, 16.07], [5.018, 8.998, 21.074], [1.6, 5.026, 25.681], [3.346, 0.101, 23.858], [8.596, 6.472, 24.161], [1.595, 2.586, 25.615], [7.216, 4.38, 20.832], [8.626, 1.409, 18.593], [8.596, 10.283, 25.678], [10.347, 5.356, 23.869], [6.731, 8.173, 21.579], [10.345, 9.136, 25.257], [6.716, 2.443, 21.434], [1.586, 6.655, 21.966], [5.096, 2.585, 25.616], [10.339, 2.632, 23.663], [8.628, 5.712, 20.191], [5.097, 5.025, 25.68], [1.454, 5.52, 20.263], [10.337, 7.883, 23.675], [8.593, 7.84, 25.636], [2.339, 8.331, 17.577], [6.845, 2.629, 23.662], [3.406, 6.414, 20.081], [8.596, 1.219, 24.147], [9.786, 10.218, 15.963], [5.098, 6.468, 24.158], [6.848, 3.878, 25.249], [1.949, 3.687, 20.957], [5.143, 1.31, 22.078], [5.442, 2.68, 15.963], [0.636, 7.473, 17.307], [3.346, 9.134, 25.253], [6.848, 5.354, 23.866], [1.597, 10.282, 25.675], [10.483, 2.536, 21.461], [5.095, 10.281, 25.676], [1.593, 7.84, 25.628], [8.598, 5.027, 25.682], [5.35, 5.368, 20.453], [3.342, 2.2, 21.48], [6.846, 9.134, 25.256], [3.387, 1.378, 19.734], [1.596, 6.469, 24.158], [6.847, 0.101, 23.861], [3.344, 7.879, 23.673], [8.12, 9.237, 20.626], [2.892, 1.54, 17.105], [1.346, 6.241, 15.74], [0.727, 0.562, 14.79], [7.335, 6.579, 13.145], [10.074, 4.388, 20.639], [3.42, 4.587, 16.439], [4.611, 2.71, 18.102], [7.918, 0.122, 17.181], [10.349, 8.65, 21.404], [3.66, 4.976, 10.951], [8.608, 7.344, 16.076], [6.328, 0.904, 14.996], [9.783, 7.552, 13.63], [0.473, 8.549, 15.512], [1.141, 4.581, 11.788], [3.121, 4.428, 13.517], [2.696, 8.717, 14.546], [1.768, 0.248, 18.553], [5.14, 6.621, 22.086], [1.041, 3.586, 15.954], [8.72, 1.642, 14.903], [6.448, 8.043, 14.782], [5.158, 4.597, 14.63], [9.895, 0.764, 12.788], [7.717, 8.523, 18.286], [6.88, 1.696, 19.607], [3.998, 10.489, 14.853], [6.526, 5.8, 16.17], [4.309, 6.827, 17.423], [2.684, 1.924, 14.793]]}, "structure_after_r2SCAN": {"cell_angstrom": [10.5, 10.5, 31.0], "elements": "O Si Si Si O O O Si O O O Si Si O Si O Si Si Si O Si O O Si O O O Si Si O O O O O Si O O Si O O Si O O O O Si O O Si O O O O Si O Si O O O Si Si O O Si O O O O O O O O O O O O O O O Hf O O O Hf O O O Hf O O Hf O Hf O O O O Hf O O O Hf O O Hf O O Hf Hf Hf O O O Hf O Hf O O O O O Hf Hf Hf Hf O O O Hf Hf O O Hf O O O Hf Hf Hf O Hf O O O O O O O O O Pm O Pm O O Pm Pm O O O Pm Pm O O O Pm Pm Pm Pm O O O Pm Pm", "tags": "001111000001101110010001101001100011101001111100110101001111100011011110122121111112121212212111211222211221211221212212121221111222122211212221111111111111111111111111111111", "positions_angstrom": [[3.377, 3.662, 5.995], [4.443, 4.417, 6.979], [7.283, 6.714, 9.076], [6.253, 2.9, 12.036], [6.974, 5.973, 10.479], [3.554, 8.525, 10.761], [4.053, 10.207, 8.444], [3.452, 9.07, 7.441], [10.32, 10.194, 5.809], [0.429, 7.787, 7.092], [9.6, 4.135, 7.307], [8.01, 6.114, 16.205], [3.809, 9.991, 10.069], [0.727, 4.237, 5.352], [1.601, 5.333, 16.107], [2.375, 0.106, 10.377], [2.037, 8.061, 11.282], [1.226, 7.245, 8.441], [0.24, 4.218, 8.425], [5.348, 2.634, 13.328], [5.361, 7.169, 6.924], [0.87, 9.965, 8.264], [9.397, 2.346, 5.318], [8.52, 9.128, 10.342], [0.414, 1.477, 10.179], [4.699, 8.564, 6.537], [9.513, 3.1, 12.314], [9.644, 3.925, 5.72], [10.428, 0.563, 8.939], [2.306, 6.729, 12.206], [9.064, 10.375, 9.463], [4.219, 6.012, 6.856], [7.773, 5.666, 7.951], [6.551, 6.678, 5.932], [1.897, 1.531, 10.908], [5.498, 3.171, 10.629], [10.012, 3.917, 9.812], [0.819, 9.331, 6.764], [6.988, 4.322, 12.463], [2.749, 7.837, 8.279], [1.814, 3.294, 6.198], [8.428, 7.822, 9.377], [1.389, 8.955, 12.472], [7.122, 1.496, 11.78], [1.188, 5.899, 17.664], [2.585, 5.147, 12.093], [6.019, 4.172, 6.587], [0.948, 5.666, 8.537], [6.235, 10.576, 11.689], [4.898, 0.375, 10.842], [9.992, 1.498, 7.686], [5.898, 10.094, 13.168], [1.41, 1.772, 5.788], [4.074, 3.69, 10.068], [2.364, 9.515, 6.313], [7.235, 5.285, 6.442], [8.154, 6.211, 17.83], [1.593, 1.573, 12.451], [1.021, 7.743, 10.022], [10.136, 4.222, 11.407], [7.682, 5.702, 11.909], [4.112, 3.984, 8.504], [5.928, 7.349, 8.451], [10.37, 1.303, 6.104], [9.392, 9.058, 11.665], [9.314, 5.618, 11.738], [1.483, 3.366, 7.796], [6.999, 9.483, 10.791], [8.803, 5.072, 15.279], [8.305, 3.435, 17.262], [2.905, 2.616, 10.317], [8.346, 4.826, 5.325], [4.513, 4.077, 20.457], [3.075, 5.967, 23.431], [10.074, 0.716, 23.428], [8.327, 2.352, 21.558], [6.573, 8.494, 23.241], [4.926, 5.5, 18.148], [1.685, 9.645, 20.235], [3.096, 8.527, 21.033], [10.145, 7.396, 19.293], [1.275, 1.905, 21.66], [8.543, 9.702, 14.144], [10.074, 4.493, 24.816], [10.039, 1.794, 19.546], [8.323, 3.199, 25.188], [8.296, 7.376, 21.519], [1.324, 1.829, 23.71], [5.872, 8.926, 16.577], [4.823, 8.451, 25.196], [3.075, 4.491, 24.813], [10.065, 1.669, 16.988], [4.826, 1.828, 23.71], [6.493, 7.465, 19.519], [9.964, 9.55, 17.57], [4.29, 7.503, 14.685], [3.073, 3.24, 23.227], [9.442, 3.166, 15.631], [4.745, 9.574, 20.664], [1.328, 5.639, 25.247], [3.074, 0.713, 23.425], [8.324, 7.085, 23.728], [1.323, 3.199, 25.181], [6.913, 4.957, 20.51], [8.37, 1.827, 18.294], [8.324, 10.896, 25.244], [10.075, 5.969, 23.435], [6.468, 8.748, 21.115], [10.073, 9.748, 24.823], [6.436, 3.012, 20.999], [1.305, 7.223, 21.534], [4.824, 3.198, 25.182], [10.067, 3.244, 23.229], [8.363, 6.181, 19.841], [4.825, 5.638, 25.246], [1.198, 6.043, 19.842], [10.065, 8.495, 23.242], [8.321, 8.452, 25.203], [2.304, 8.695, 17.081], [6.573, 3.242, 23.228], [3.135, 6.956, 19.656], [8.324, 1.832, 23.713], [9.51, 10.596, 15.702], [4.826, 7.08, 23.724], [6.576, 4.491, 24.816], [1.695, 4.218, 20.484], [4.876, 1.896, 21.665], [5.233, 2.989, 15.961], [0.526, 7.928, 16.936], [3.074, 9.747, 24.82], [6.576, 5.967, 23.433], [1.325, 10.894, 25.241], [10.226, 3.057, 21.051], [4.823, 10.894, 25.242], [1.321, 8.452, 25.195], [8.326, 5.64, 25.248], [5.066, 5.922, 20.016], [3.075, 2.738, 21.066], [6.574, 9.746, 24.822], [3.096, 1.825, 19.388], [1.324, 7.081, 23.724], [6.575, 0.714, 23.428], [3.072, 8.492, 23.239], [7.918, 9.738, 20.127], [2.508, 2.097, 16.848], [1.092, 6.666, 15.293], [0.262, 1.293, 14.622], [7.53, 6.87, 12.987], [9.821, 4.912, 20.285], [3.21, 5.09, 16.158], [4.144, 3.286, 17.851], [7.704, 0.438, 16.974], [10.079, 9.059, 20.937], [3.664, 5.021, 10.882], [8.635, 7.618, 15.834], [5.977, 1.081, 15.107], [9.841, 7.797, 13.54], [0.406, 9.094, 15.209], [1.186, 4.474, 11.689], [3.118, 4.446, 13.425], [2.662, 9.076, 14.426], [1.442, 0.767, 18.235], [4.878, 7.206, 21.648], [0.853, 4.008, 15.582], [8.274, 1.823, 14.712], [6.466, 8.257, 14.432], [5.091, 4.706, 14.571], [9.693, 0.938, 12.618], [7.66, 8.816, 17.891], [6.593, 2.274, 19.202], [3.709, 10.951, 14.784], [6.444, 6.17, 15.768], [4.268, 7.324, 16.964], [2.393, 2.296, 14.573]]}, "notes_on_the_results": {"known_limit": "Where our DFT code holds a lanthanide's 4f shell in the core, it uses pslibrary's PAW files with an added f projector. That projector was set by agreement with VASP, so a repeat in VASP isn't wholly independent. "}, "run_times": ["melt and quench of 2 cells with the learned potential PET-MAD, 64 runs (174 atoms): 4,081 to 6,000 s each on 4 vCPUs (AMD EPYC).", "r²SCAN relaxation in our DFT code, 128 runs (174 atoms): 169 to 997 s each on 16 vCPUs (AMD EPYC, Intel Xeon).", "HSE06 single point in our DFT code, 4 runs (174 atoms): 548 to 1,548 s each on 16 vCPUs (AMD EPYC, Intel Xeon)."]}